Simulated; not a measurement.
{"formula": "C34H24F6MnN4O8", "space_group": "P-1", "property": "electric field gradients and quadrupole couplings", "method": {"name": "r²SCAN+rVV10", "program": "dft", "known_error": "In our tests on 74 crystals, none a known magnet or with a U, 83 quadrupole couplings lay typically 10% from the measured ones, but small ones can be far off, and in four salts with nearly degenerate d orbitals Fe's Mössbauer splittings were mostly 1.6 to 3 times too large."}, "notes": ["The gradients are for atoms at rest. Vzz is the tensor's principal value of largest size. A coupling is the size of eQVzz/h, for the isotope's tabulated quadrupole moment Q (Stone, IAEA, INDC(NDS)-0833, 2021). A site's number counts its element's sites in the structure's order.", "The gradients are those of the magnetic state, whose order, uneven filling of the orbitals or slight distortion can give a site a gradient or an asymmetry that the structure's symmetry forbids. Where it makes a site's atoms differ, the largest is given. An NQR line leaves out the hyperfine field of that order, which would split it.", "Our tests had no ²H, and no ¹⁴N in a molecule. Where water or a CH₃, NH₃ or NH₄ group turns, a measured coupling is an average, and can be far smaller.", "The remaining notes are on the crystal's structure and ground state.", "Without a U, the gap in r²SCAN+rVV10 of a compound with moments on an open d shell can be several times too narrow.", "r²SCAN+rVV10 can choose the wrong magnetic order, or give one to a crystal that really has none."], "caution": "The crystal's structure or ground state is in some doubt; see the notes after the results.", "values": {"sites": {"N1": {"Vzz_1e21_V_per_m2": -7.72, "asymmetry": 0.23, "isotope": "14N", "quadrupole_coupling_size_MHz": 3.82, "highest_NQR_line_MHz": 3.08}, "N2": {"Vzz_1e21_V_per_m2": -8.1, "asymmetry": 0.27, "isotope": "14N", "quadrupole_coupling_size_MHz": 4.0, "highest_NQR_line_MHz": 3.27}, "H1": {"Vzz_1e21_V_per_m2": 2.75, "asymmetry": 0.07, "isotope": "2H", "quadrupole_coupling_size_MHz": 0.19, "highest_NQR_line_MHz": 0.146}, "H2": {"Vzz_1e21_V_per_m2": 2.86, "asymmetry": 0.07, "isotope": "2H", "quadrupole_coupling_size_MHz": 0.198, "highest_NQR_line_MHz": 0.152}, "H3": {"Vzz_1e21_V_per_m2": 2.8, "asymmetry": 0.06, "isotope": "2H", "quadrupole_coupling_size_MHz": 0.194, "highest_NQR_line_MHz": 0.148}, "H4": {"Vzz_1e21_V_per_m2": 2.78, "asymmetry": 0.08, "isotope": "2H", "quadrupole_coupling_size_MHz": 0.192, "highest_NQR_line_MHz": 0.148}, "H5": {"Vzz_1e21_V_per_m2": 2.88, "asymmetry": 0.08, "isotope": "2H", "quadrupole_coupling_size_MHz": 0.199, "highest_NQR_line_MHz": 0.153}, "H6": {"Vzz_1e21_V_per_m2": 2.83, "asymmetry": 0.07, "isotope": "2H", "quadrupole_coupling_size_MHz": 0.196, "highest_NQR_line_MHz": 0.15}, "H7": {"Vzz_1e21_V_per_m2": 2.82, "asymmetry": 0.07, "isotope": "2H", "quadrupole_coupling_size_MHz": 0.195, "highest_NQR_line_MHz": 0.15}, "H8": {"Vzz_1e21_V_per_m2": 2.84, "asymmetry": 0.07, "isotope": "2H", "quadrupole_coupling_size_MHz": 0.196, "highest_NQR_line_MHz": 0.15}, "H9": {"Vzz_1e21_V_per_m2": 1.82, "asymmetry": 0.24, "isotope": "2H", "quadrupole_coupling_size_MHz": 0.126, "highest_NQR_line_MHz": 0.102}, "H10": {"Vzz_1e21_V_per_m2": 3.5, "asymmetry": 0.14, "isotope": "2H", "quadrupole_coupling_size_MHz": 0.242, "highest_NQR_line_MHz": 0.19}, "H11": {"Vzz_1e21_V_per_m2": 3.41, "asymmetry": 0.16, "isotope": "2H", "quadrupole_coupling_size_MHz": 0.235, "highest_NQR_line_MHz": 0.186}, "H12": {"Vzz_1e21_V_per_m2": 2.77, "asymmetry": 0.07, "isotope": "2H", "quadrupole_coupling_size_MHz": 0.192, "highest_NQR_line_MHz": 0.147}, "Mn": {"Vzz_1e21_V_per_m2": -2.57, "asymmetry": 0.63, "Vzz_axis": "at 13° to its shortest bond (to O)", "isotope": "55Mn", "quadrupole_coupling_size_MHz": 20.5, "highest_NQR_line_MHz": 5.77}, "C1": {"Vzz_1e21_V_per_m2": 3.11, "asymmetry": 0.77}, "C2": {"Vzz_1e21_V_per_m2": 2.7, "asymmetry": 0.14}, "C3": {"Vzz_1e21_V_per_m2": 2.99, "asymmetry": 0.69}, "C4": {"Vzz_1e21_V_per_m2": 3.37, "asymmetry": 0.32}, "C5": {"Vzz_1e21_V_per_m2": 2.89, "asymmetry": 0.09}, "C6": {"Vzz_1e21_V_per_m2": 3.26, "asymmetry": 0.38}, "C7": {"Vzz_1e21_V_per_m2": 3.07, "asymmetry": 0.13}, "C8": {"Vzz_1e21_V_per_m2": 2.89, "asymmetry": 0.11}, "C9": {"Vzz_1e21_V_per_m2": 3.0, "asymmetry": 0.65}, "C10": {"Vzz_1e21_V_per_m2": 3.14, "asymmetry": 0.74}, "C11": {"Vzz_1e21_V_per_m2": 3.6, "asymmetry": 0.24}, "C12": {"Vzz_1e21_V_per_m2": 4.51, "asymmetry": 0.48}, "C13": {"Vzz_1e21_V_per_m2": -2.28, "asymmetry": 0.22}, "C14": {"Vzz_1e21_V_per_m2": 1.56, "asymmetry": 0.36}, "C15": {"Vzz_1e21_V_per_m2": 4.5, "asymmetry": 0.44}, "C16": {"Vzz_1e21_V_per_m2": 1.73, "asymmetry": 0.39}, "C17": {"Vzz_1e21_V_per_m2": 4.15, "asymmetry": 0.77}, "O1": {"Vzz_1e21_V_per_m2": -12.5, "asymmetry": 0.65, "isotope": "17O", "quadrupole_coupling_size_MHz": 7.76, "highest_NQR_line_MHz": 2.17}, "O2": {"Vzz_1e21_V_per_m2": -13.8, "asymmetry": 0.74, "isotope": "17O", "quadrupole_coupling_size_MHz": 8.53, "highest_NQR_line_MHz": 2.35}, "O3": {"Vzz_1e21_V_per_m2": 15.3, "asymmetry": 0.45, "isotope": "17O", "quadrupole_coupling_size_MHz": 9.45, "highest_NQR_line_MHz": 2.73}, "O4": {"Vzz_1e21_V_per_m2": -13.0, "asymmetry": 0.52, "isotope": "17O", "quadrupole_coupling_size_MHz": 8.03, "highest_NQR_line_MHz": 2.3}, "F1": {"Vzz_1e21_V_per_m2": 27.8, "asymmetry": 0.14}, "F2": {"Vzz_1e21_V_per_m2": 28.2, "asymmetry": 0.16}, "F3": {"Vzz_1e21_V_per_m2": 28.2, "asymmetry": 0.14}}}, "structure": {"cell": {"a": 6.853, "b": 8.218, "c": 13.623, "alpha": 78.5, "beta": 84.56, "gamma": 80.77}, "sites": [["N", "2i", 0.0243, 0.7529, 0.1122], ["N", "2i", 0.2554, -0.0057, 0.4595], ["H", "2i", 0.0387, 0.1268, 0.7674], ["H", "2i", 0.0369, 0.6164, 0.361], ["H", "2i", 0.0907, 0.609, 0.0027], ["H", "2i", 0.1266, 0.1296, 0.2226], ["H", "2i", 0.1724, 0.3419, 0.1188], ["H", "2i", 0.215, 0.4092, 0.4481], ["H", "2i", 0.2217, 0.8723, 0.3454], ["H", "2i", 0.2894, 0.1384, 0.5624], ["H", "2i", 0.2892, 0.809, 0.5263], ["H", "2i", 0.3611, 0.1063, 0.0555], ["H", "2i", 0.3587, 0.9234, 0.0403], ["H", "2i", 0.4397, 0.4483, 0.9282], ["Mn", "1a", 0, 0, 0], ["C", "2i", 0.011, 0.7524, 0.211], ["C", "2i", 0.0539, 0.6079, 0.2822], ["C", "2i", 0.0796, 0.6055, 0.0829], ["C", "2i", 0.1122, 0.4534, 0.2518], ["C", "2i", 0.1236, 0.4552, 0.1487], ["C", "2i", 0.1607, 0.2955, 0.3239], ["C", "2i", 0.1646, 0.1399, 0.2962], ["C", "2i", 0.2073, 0.2943, 0.4219], ["C", "2i", 0.214, -0.0055, 0.3656], ["C", "2i", 0.2522, 0.1424, 0.4865], ["C", "2i", 0.325, 0.7866, 0.8916], ["C", "2i", 0.3284, 0.7322, 0.7162], ["C", "2i", 0.3409, 0.6284, 0.6454], ["C", "2i", 0.362, 0.6726, 0.8166], ["C", "2i", 0.3901, 0.4567, 0.6822], ["C", "2i", 0.4119, 0.5002, 0.8503], ["C", "2i", 0.4229, 0.3948, 0.7823], ["O", "2i", 0.1621, 0.8837, 0.887], ["O", "2i", 0.2756, 0.0193, 0.0633], ["O", "2i", 0.3061, 0.6806, 0.5492], ["O", "2i", 0.4483, 0.7717, 0.9567], ["F", "2i", 0.2845, 0.8987, 0.682], ["F", "2i", 0.3988, 0.3492, 0.6193], ["F", "2i", 0.4641, 0.2276, 0.8115]], "relaxed_in": "r²SCAN+rVV10", "starting_structure": "a measured one from the Crystallography Open Database"}, "ground_state": {"method": "r²SCAN+rVV10", "program": "dft", "energy_above_hull_meV_per_atom": 291, "magnetic_order": "ferromagnetic", "kind_of_order_is_decided_in_this_method": false}, "notes_on_the_results": {"notes": ["By Löwdin's projections, Mn's d orbitals hold 5.22 electrons, and dxy + dx²−y² − (dxz + dyz)/2 − dz² is −0.02, with z along the axis of Vzz. These counts move charge from anions to cations, so they compare only between sites with like neighbours, and to about 0.03 electron. A positive imbalance makes Vzz more positive, but uneven p orbitals, which aren't counted, often outweigh it.", "The remaining notes are on the crystal's structure and ground state.", "Its volume ends 7% smaller than in the measured structure from which it began. The calculation leaves out thermal and zero-point expansion.", "The magnetic order is undecided, since the lowest states are too close to rank with confidence."]}, "run_times": {"this_property": ["r²SCAN+rVV10 single point with electric field gradients (77 atoms, 64 k-points, spin-polarised): 2.9 min on 16 vCPUs (Intel Xeon).", "r²SCAN+rVV10 single point (77 atoms, 64 k-points, spin-polarised): 2.6 min on 16 vCPUs (AMD EPYC).", "Together these used 88 vCPU-minutes."]}}